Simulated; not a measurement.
{"formula": "RbTlNiBr4", "space_group": "P2_1/m", "property": "refractive index and optical absorption", "method": {"name": "r²SCAN+U+rVV10 by independent particles, moved to HSE06's gap, without excitons, local fields, phonons or spin–orbit coupling", "program": "dft", "known_error": "We have no test on magnets, and in our tests on 54 other crystals with direct gaps over 1.2 eV, it missed the refractive index measured below the gap by 3% on average."}, "notes": ["In a magnet one shift for all transitions is crude, and those within an ion's own shell, which colour many such crystals, are missing. If p, d or f levels of Tl form a band edge, spin–orbit coupling mixes them, which can brighten a weak or forbidden transition, though not one that parity forbids, and can shrink the spread between polarisations.", "The onsets share the error of HSE06's gap. In our tests on 44 magnetic insulators of 3d metals, HSE06 missed the measured gap, mostly an edge of absorption, by 0.7 eV on average, and was usually too wide.", "The remaining notes are on the crystal's structure and ground state.", "In our tests on five chlorides and bromides, the gap in r²SCAN with a U was up to 1.5 eV too narrow.", "r²SCAN+U+rVV10 can choose the wrong magnetic order, or give one to a crystal that really has none."], "structure": {"cell": {"a": 7.019, "b": 7.24, "c": 9.557, "beta": 110.56}, "sites": [["Rb", "2e", 0.1968, 0.25, 0.0415], ["Tl", "2e", 0.2831, 0.25, 0.5783], ["Ni", "2e", 0.7784, 0.25, 0.2144], ["Br", "2e", 0.5866, 0.25, 0.376], ["Br", "2e", 0.6429, 0.25, 0.9448], ["Br", "4f", -0.0135, 0.4979, 0.7169]], "relaxed_in": "r²SCAN+U+rVV10 (U = 2.4 eV on Ni)", "starting_structure": "a calculated one from the Alexandria database"}, "values": {"refractive_index_at_long_wavelengths": 1.9, "electronic_permittivity": 3.62, "refractive_index_at_589_nm": 1.97, "refractive_index_at_589_nm_by_polarisation": {"at 30° from a": 1.93, "nearly perpendicular to the ac plane": 1.94, "at 8° from c": 2.03}, "birefringence_at_long_wavelengths": 0.074, "birefringence_at_589_nm": 0.093, "abbe_number": 18, "onset_of_direct_absorption_at_1_per_μm_eV": 3.17, "onset_above_band_gap_eV": 0.14, "onset_of_direct_absorption_at_10_per_μm_eV": 3.89, "direct_absorption_at_589_nm_per_μm": 0, "efficiency_of_an_ideal_solar_cell_0.5_μm_thick_by_direct_absorption_percent": 2.9}, "ground_state": {"method": "r²SCAN+U+rVV10", "program": "dft", "energy_above_hull_meV_per_atom": 64, "magnetic_order": "antiferromagnetic"}, "notes_on_the_results": {"notes": ["Every transition is moved up by 0.81 eV, which makes the least direct gap 3.08 eV, as in HSE06. The band gap in HSE06 is 3.04 eV, and without phonons nothing is absorbed between the two.", "The transition across r²SCAN+U+rVV10's least direct gap is forbidden or nearly so: its Kane energy 2|p|²/m is under 0.01 eV. The first transition at that point whose mean Kane energy is 1 eV or more lies 2.15 eV higher.", "Some polarisation reaches 1 per μm at 3.13 eV, and at 3.28 eV all of them do, a spread of 0.14 eV. The first polarisation lies at 14° from c and the last at 34° from a, 78° apart.", "Up to 10 eV, the mean ε₂, smoothed by 0.1 eV, has peaks of 1.2 at 4.0 eV and 5.5 at 6.5 eV.", "Sunlight (AM1.5G) offers 1.7 mA/cm² above the band gap of 3.04 eV, of which a film 500 nm thick on a mirror, with no reflection at its front, absorbs 1.2. With only the radiative loss of a perfect absorber with that gap, a film's efficiency would be 2.9%."]}, "run_times": {"this_property": ["HSE06 single point with band energies (28 atoms, 9 k-points, bands at 9 k-points, spin-polarised): 1.9 min on 32 vCPUs (Intel Xeon).", "r²SCAN+U+rVV10 single point with independent-particle optics (28 atoms, 54 k-points, 312 bands, k·p interpolation between the k-points, spin-polarised): 5.0 min on 16 vCPUs (Intel Xeon).", "r²SCAN+U+rVV10 single point with independent-particle optics (28 atoms, 54 k-points, 1 k-point for the optics, 75 empty bands, spin-polarised): 2.3 min on 16 vCPUs (Intel Xeon).", "Together these used 2.9 vCPU-hours."]}}